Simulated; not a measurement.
{"material": "amorphous Si₅₃B₄₇ oxynitride with 35% N", "family": "silicate glasses and oxynitrides", "design": {"base": "Si", "second": "B", "second_percent": 47, "third": null, "third_percent": 0, "fourth": null, "fourth_percent": 0, "nitrogen": 35}, "nominal_atomic_percent": {"B": 18.78, "N": 21.01, "O": 39.02, "Si": 21.18}, "method": "One cell of this glass, which learned potentials quenched from the melt and DFT then relaxed. One cell's values scatter about the glass's. Springs kept the hot anions from pairing. So fast a quench leaves more disorder than a real glass has, and the composition may really crystallise or unmix. VASP then calculated the cells in r²SCAN+rVV10 at one k-point, without spin. A cell counts as relaxed if no force is over 0.15 eV/Å. A learned potential proposes how the ions follow a strain or a field, and directions in which it slides are pinned. That can leave one cell's modulus a fifth too high. The moduli are Voigt's averages, an upper bound. Neighbours are counted within 1.32 times the cation's usual distance to its three nearest anions, and their means are over the cations. The mean bond length averages each kind of bond's median. The formation energy is from the elements' crystals and molecules, whose runs had their own cutoff and k-meshes, with no correction. The electrons' responses are plain r²SCAN's. The spectrum is of independent electrons on a finer mesh, with the empty bands raised by HSE06's shift. Tauc's line is fitted where α is 30,000 to 200,000 per cm, and no gap is given where it ends well below the cells' lowest transitions. The index is at 633 nm, from ε∞ in a finite field, with that spectrum's dispersion.", "check_against_measurements": {"summary": "Against measurements on dense films and bulk glasses of oxides and oxynitrides, this method's mean error, and its root-mean-square error in a change, were: density 1% low and 5% (45 cases); Young's modulus 18% low and 21% (29 cases); index 1% high and 3% (34 cases); dielectric constant κ 3% low and 37% (76 cases); Tauc gap 13% low and 23% (31 cases, and 1 with no value). Over amorphous materials of all sorts, they were 1% high and 2% for 50 bond lengths, and 1% high and 13% for 53 coordination numbers. No formation energy or thermal conductivity was compared.", "properties": {"density": {"bar": "met", "least_change_taken_as_resolved": "12%"}, "Young's modulus": {"bar": "missed, with an error in a change of 21% (23% among films), against a bar of 11% and 64% for predicting no change", "least_change_taken_as_resolved": "26%"}, "refractive index": {"bar": "missed, with an error in a change of 4.1% among films, against a bar of 3.5% and 19% for predicting no change", "least_change_taken_as_resolved": "7%"}, "dielectric constant κ": {"bar": "missed, with an error in a change of 37% (45% among films), against a bar of 15% and 90% for predicting no change", "least_change_taken_as_resolved": "57%"}, "Tauc gap": {"bar": "missed, with an error in a change of 23%, against a bar of 9% and 39% for predicting no change", "least_change_taken_as_resolved": "26%"}, "mean bond length": {"bar": "missed, with an error in a change of 2.7% among films, against a bar of 2% and 22% for predicting no change", "least_change_taken_as_resolved": "4%"}, "mean coordination number": {"bar": "missed, with an error in a change of 13% (15% among films), against a bar of 10% and 69% for predicting no change", "least_change_taken_as_resolved": "17%"}}}, "caution": "Some of these results are doubtful; see the notes after them.", "atoms_in_the_cell": {"B": 19, "N": 21, "O": 39, "Si": 21}, "density_g_per_cm3": 2.396, "youngs_modulus_gpa": 99.816, "mean_coordination": 3.5, "mean_bond_length_angstrom": 1.565, "formation_energy_ev_per_atom": -2.03, "static_dielectric_constant": 5.238, "refractive_index": 1.67, "tauc_gap_ev": 5.176, "bulk_modulus_gpa": 68.012, "shear_modulus_gpa": 39.755, "electronic_dielectric_constant": 2.74, "hse06_gap_between_levels_at_gamma_ev": 5.311, "failures": [], "structure_from_the_learned_potential": {"cubic_cell_side_angstrom": 10.588, "positions_angstrom": {"B": [[6.323, 10.46, 5.528], [2.974, 6.397, 10.326], [9.483, 5.325, 8.329], [2.491, 10.549, 7.287], [3.005, 9.775, 5.051], [1.309, 7.14, 6.382], [6.045, 2.191, 2.148], [2.164, 2.355, 7.62], [9.22, 6.188, 2.324], [8.887, 8.125, 4.121], [1.037, 4.405, 3.991], [7.64, 2.654, 0.347], [0.274, 6.707, 3.993], [8.6, 0.315, 4.477], [3.517, 4.074, 4.498], [6.813, 8.123, 8.903], [4.693, 8.494, 5.646], [5.538, 7.561, 1.909], [2.338, 8.094, 8.462]], "N": [[9.794, 1.009, 5.209], [7.287, 0.72, 5.145], [9.899, 5.994, 1.058], [8.458, 1.985, 7.266], [0.503, 3.07, 3.895], [3.042, 7.734, 9.675], [8.863, 9.487, 3.937], [9.662, 7.187, 3.33], [4.847, 8.69, 1.312], [8.367, 3.33, 4.624], [0.891, 5.58, 3.23], [8.741, 1.162, 3.052], [2.424, 6.198, 1.089], [2.012, 9.493, 8.189], [1.029, 2.322, 6.659], [9.253, 6.135, 7.361], [3.243, 2.475, 4.456], [3.002, 1.197, 7.887], [0.715, 7.121, 5.254], [5.415, 9.648, 5.913], [3.393, 10.19, 3.712]], "O": [[6.446, 7.758, 2.942], [7.583, 2.701, 9.59], [4.184, 10.413, 9.892], [3.474, 5.292, 9.752], [8.268, 5.272, 2.633], [4.288, 4.586, 5.546], [6.176, 2.982, 6.126], [5.251, 7.283, 5.326], [5.879, 1.135, 8.324], [5.519, 8.3, 9.222], [2.438, 3.572, 8.167], [1.853, 7.109, 7.582], [4.212, 2.581, 9.812], [6.42, 5.35, 4.226], [9.737, 4.504, 9.29], [6.347, 3.34, 2.796], [10.488, 0.469, 8.037], [3.324, 8.536, 5.573], [6.719, 5.521, 6.691], [8.671, 3.37, 0.925], [1.974, 4.391, 5.061], [2.462, 1.414, 1.983], [2.44, 9.434, 1.318], [5.083, 6.274, 1.696], [10.243, 9.143, 9.718], [8.083, 0.104, 9.312], [0.308, 10.433, 2.158], [7.176, 7.926, 7.6], [3.354, 7.529, 3.161], [1.215, 0.565, 10.339], [8.603, 9.702, 1.145], [7.783, 8.143, 9.871], [0.719, 4.034, 0.801], [6.722, 1.891, 0.997], [2.345, 0.012, 5.914], [7.9, 7.385, 5.133], [5.012, 1.412, 2.553], [5.028, 4.285, 8.045], [3.612, 4.739, 3.233]], "Si": [[4.352, 8.829, 10.23], [4.373, 1.162, 8.994], [9.325, 10.304, 2.452], [3.576, 6.094, 2.378], [7.587, 2.304, 5.803], [5.534, 4.402, 6.526], [3.54, 1.308, 3.234], [3.794, 3.929, 8.987], [1.596, 0.238, 1.295], [0.941, 5.523, 1.521], [9.776, 4.401, 0.346], [3.521, 8.996, 2.447], [0.728, 10.199, 9.11], [6.442, 6.932, 4.342], [7.811, 6.698, 6.786], [8.697, 9.444, 10.153], [9.611, 2.25, 4.011], [7.479, 1.435, 8.59], [1.677, 2.688, 5.135], [7.407, 4.26, 3.555], [10.087, 1.444, 6.819]]}}, "structure_relaxed_by_dft": {"cubic_cell_side_angstrom": 10.59, "positions_angstrom": {"B": [[6.331, 10.451, 5.523], [2.972, 6.415, 10.329], [9.502, 5.306, 8.297], [2.483, 10.557, 7.287], [3.0, 9.787, 5.051], [1.323, 7.16, 6.364], [6.052, 2.177, 2.142], [2.164, 2.363, 7.626], [9.203, 6.189, 2.317], [8.888, 8.122, 4.117], [1.029, 4.42, 3.99], [7.649, 2.649, 0.336], [0.275, 6.729, 3.982], [8.601, 0.312, 4.49], [3.508, 4.095, 4.511], [6.805, 8.127, 8.908], [4.701, 8.479, 5.641], [5.554, 7.557, 1.899], [2.346, 8.1, 8.457]], "N": [[9.802, 1.01, 5.216], [7.281, 0.727, 5.128], [9.89, 5.99, 1.051], [8.451, 1.96, 7.261], [0.497, 3.086, 3.902], [3.04, 7.75, 9.676], [8.867, 9.483, 3.951], [9.644, 7.183, 3.324], [4.862, 8.691, 1.312], [8.369, 3.328, 4.632], [0.886, 5.588, 3.227], [8.765, 1.164, 3.037], [2.418, 6.219, 1.09], [2.005, 9.503, 8.194], [1.027, 2.325, 6.664], [9.273, 6.11, 7.319], [3.24, 2.483, 4.457], [3.005, 1.205, 7.886], [0.71, 7.157, 5.238], [5.462, 9.602, 5.912], [3.398, 10.201, 3.716]], "O": [[6.46, 7.736, 2.942], [7.575, 2.706, 9.579], [4.177, 10.434, 9.92], [3.473, 5.304, 9.764], [8.254, 5.264, 2.621], [4.279, 4.59, 5.565], [6.169, 2.985, 6.136], [5.228, 7.261, 5.304], [5.871, 1.131, 8.327], [5.509, 8.321, 9.209], [2.429, 3.58, 8.18], [1.871, 7.112, 7.567], [4.202, 2.588, 9.828], [6.417, 5.332, 4.234], [9.761, 4.502, 9.276], [6.353, 3.324, 2.796], [10.497, 0.491, 8.057], [3.328, 8.556, 5.589], [6.71, 5.525, 6.701], [8.696, 3.354, 0.901], [1.976, 4.4, 5.063], [2.448, 1.42, 1.994], [2.465, 9.443, 1.315], [5.08, 6.275, 1.677], [10.234, 9.126, 9.701], [8.079, 0.103, 9.332], [0.334, 10.388, 2.2], [7.194, 7.914, 7.613], [3.359, 7.539, 3.159], [1.178, 0.561, 10.369], [8.63, 9.693, 1.153], [7.764, 8.142, 9.893], [0.734, 4.039, 0.792], [6.73, 1.884, 0.988], [2.331, 0.02, 5.911], [7.888, 7.374, 5.145], [5.007, 1.405, 2.536], [5.022, 4.282, 8.057], [3.616, 4.754, 3.243]], "Si": [[4.349, 8.844, 10.239], [4.366, 1.171, 9.006], [9.34, 10.297, 2.467], [3.577, 6.099, 2.374], [7.575, 2.302, 5.802], [5.528, 4.406, 6.538], [3.542, 1.316, 3.235], [3.786, 3.941, 9.004], [1.594, 0.229, 1.313], [0.938, 5.535, 1.519], [9.789, 4.404, 0.332], [3.544, 9.006, 2.45], [0.725, 10.197, 9.12], [6.44, 6.916, 4.344], [7.819, 6.686, 6.788], [8.696, 9.434, 10.162], [9.615, 2.247, 4.01], [7.472, 1.427, 8.591], [1.672, 2.698, 5.138], [7.409, 4.252, 3.555], [10.09, 1.448, 6.827]]}}, "notes_on_the_results": {"known_limit": "Over the 6 cells of amorphous Si₅₃B₄₇ oxynitride with 35% N, 10 of the 113 B atoms have only two neighbours. The learned potential's fast quench often leaves such atoms, so boron's coordination here, and the properties that depend on it, needn't be a real glass's."}, "run_times": ["melt and quench on the learned potential PET-MAD-S 1.6 (with VASP's single points, to correct its pressure), 6 runs (98 to 100 atoms): 5,910 to 6,148 s each on 4 vCPUs (AMD EPYC).", "r²SCAN+rVV10 relaxation in VASP, 6 runs (98 to 100 atoms): 202 to 415 s each on 16 vCPUs (AMD EPYC, Intel Xeon).", "r²SCAN response to a field in VASP, 4 runs (100 atoms): 627 to 1,106 s each on 16 vCPUs (AMD EPYC, Intel Xeon).", "r²SCAN+rVV10 force constants in VASP, 4 runs (100 atoms): 457 to 630 s each on 16 vCPUs (AMD EPYC).", "r²SCAN+rVV10 elastic constants in VASP, 6 runs (98 to 100 atoms): 526 to 1,227 s each on 16 vCPUs (AMD EPYC, Intel Xeon).", "HSE06 levels in VASP, 4 runs (100 atoms): 89 to 250 s each on 16 vCPUs (AMD EPYC, Intel Xeon).", "r²SCAN optical spectrum in VASP, 4 runs (100 atoms): 347 to 591 s each on 16 vCPUs (AMD EPYC)."]}